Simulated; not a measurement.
{"formula": "BaGeSiS4", "space_group": "P2_1/m", "property": "electronic permittivity and Born charges", "method": {"name": "HSE06 perturbation theory, with the ions held, on the structure from r²SCAN+rVV10", "program": "dft", "known_error": "In our tests of HSE06 on 19 crystals without moments, the electronic permittivity was typically 2% from the measured one, and at worst 35% too low."}, "notes": ["The indices and the reflectance, at normal incidence, hold well below the gap and above the vibrations, and the polarisability is by Clausius and Mossotti's relation. A single permittivity is a mean over directions, and the single index and the reflectance follow from the mean electronic permittivity. The principal indices are listed lowest first, and the birefringence is their spread.", "Tensors have x along a and y in the plane of a and b, and a Born tensor is that of the atom at its site's listed position, with a row for each direction of the field. An element's sites are numbered in the structure's order.", "The structure's stability wasn't tested in HSE06.", "The remaining notes are on the crystal's structure and ground state.", "The gap in r²SCAN+rVV10 is typically 20 to 30% too narrow, by our tests."], "values": {"electronic_permittivity": 4.89, "refractive_index": 2.21, "principal_refractive_indices": [2.109, 2.217, 2.305], "birefringence": 0.196, "reflectance_below_the_gap": 0.142, "electronic_polarisability_Å3_per_formula_unit": 24.0, "electronic_permittivity_tensor": [[4.53, 0, 0.18], [0, 5.31, 0], [0.18, 0, 4.84]], "born_charges_e": [{"site": "Ba", "mean": 2.84, "tensor": [[3.2, 0, -0.04], [0, 2.57, 0], [0.29, 0, 2.75]]}, {"site": "Ge", "mean": 2.09, "tensor": [[1.13, 0, 0.57], [0, 2.74, 0], [-0.01, 0, 2.4]]}, {"site": "Si", "mean": 2.66, "tensor": [[2.37, 0, -0.18], [0, 3.27, 0], [0.46, 0, 2.35]]}, {"site": "S1", "mean": -1.9, "tensor": [[-2.31, 0, 0.51], [0, -1.8, 0], [0.25, 0, -1.58]]}, {"site": "S2", "mean": -1.77, "tensor": [[-1.66, 0, -0.44], [0, -1.13, 0], [-0.22, 0, -2.52]]}, {"site": "S3", "mean": -1.96, "tensor": [[-1.36, -0.48, -0.21], [-0.82, -2.83, -0.28], [-0.38, -0.25, -1.7]]}]}, "structure": {"cell": {"a": 7.403, "b": 6.544, "c": 7.725, "beta": 108.06}, "sites": [["Ba", "2e", 0.012, 0.25, 0.2469], ["Ge", "2e", 0.4877, 0.25, 0.2362], ["Si", "2e", 0.309, 0.25, 0.7721], ["S", "2e", 0.072, 0.25, 0.8646], ["S", "2e", 0.585, 0.25, 0.9694], ["S", "4f", 0.2856, 0.5049, 0.5933]], "relaxed_in": "r²SCAN+rVV10", "starting_structure": "a calculated one from the Alexandria database"}, "ground_state": {"method": "r²SCAN+rVV10", "program": "dft", "energy_above_hull_meV_per_atom": 30, "magnetic_order": "none"}, "run_times": {"this_property": ["HSE06 single point (14 atoms, 18 k-points): 11 s on 16 vCPUs (AMD EPYC).", "HSE06 DFPT permittivity and Born charges with their ground state (14 atoms, 18 k-points, further k-points of its own for the field's response): 2.6 min on 32 vCPUs (AMD EPYC).", "Together these used 85 vCPU-minutes."]}}